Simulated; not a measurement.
{"formula": "Y8AuSb3Te4", "space_group": "R-3m", "property": "magnetic ground state among collinear orders", "method": {"name": "r²SCAN+rVV10", "program": "dft", "known_error": "On metals with no moment on V to Ni or in an f shell in our tests, it told rightly whether a magnet has a net moment or is an antiferromagnet in 4 of 7, gave moments to 7 of 18 that have no magnetic order, and made weak magnets' moments several times too large. Its competing phases and elements may have used any of our builds. Put on one zero, their energies agreed within 0.13 meV per atom in nine of ten, but about one magnetic run in fifty ended in another state."}, "notes": ["The moments are spins alone, and a site's is that within a sphere whose radius is about 0.4 of its atom's shortest bond.", "A label such as Y2 counts that element's sites, in the structure's order.", "The values with spin–orbit coupling rest on a further run, with no atom moved and the spins started along c. All the others leave it out."], "caution": "Some of these results are doubtful; see the notes after them.", "structure": {"cell": {"a": 8.66, "c": 21.439}, "sites": [["Y", "6c", 0, 0, 0.254], ["Y", "18h", 0.1602, 0.8398, 0.0775], ["Au", "3a", 0, 0, 0], ["Sb", "9e", 0.5, 0, 0], ["Te", "3b", 0, 0, 0.5], ["Te", "9d", 0.5, 0, 0.5]], "relaxed_in": "r²SCAN+rVV10", "starting_structure": "a calculated one from the Alexandria database"}, "values": {"magnetic_order": "ferromagnetic", "kind_of_order_is_decided_in_this_method": false, "net_moment_μB_per_formula_unit": 0.89, "magnetisation_T": 0.022, "site_moments_μB": {"Y2": 0.05, "Au": 0.05}, "spin_polarisation_at_fermi_level_percent": -48, "with_spin_orbit": {"net_spin_moment_μB_per_formula_unit": 0.88}, "without_it_on_the_same_k_points": {"net_spin_moment_μB_per_formula_unit": 0.91}, "list_of_orders": [{"order": "parallel spins", "energy_meV_per_magnetic_atom": 0}, {"order": "no moments", "energy_meV_per_magnetic_atom": 2.6}]}, "ground_state": {"method": "r²SCAN+rVV10", "program": "dft", "energy_above_hull_meV_per_atom": 27}, "notes_on_the_results": {"notes": ["By their coarse meshes of k-points, the list's energies can be several meV off.", "The polarisation is averaged over about 0.1 eV, and is negative since it favours the minority spin.", "The magnetic order is undecided, since the lowest states are too close to rank with confidence. One of them has no moments, and the values are for another. The pairs that Te bridges at over 140° are Y–Te–Y at 6.22 Å (180°) and 6.45 Å (180°). DFT often gives a metal weak moments that the real one lacks, so this one's may not be real.", "No state is clearly lower than this one, of those found from seven collinear starts. The list's distances and energies, per magnetic atom, are from rougher runs with fewer k-points, on the structure relaxed from parallel spins. With the full k-points, and relaxed only where that promised a gain, the best other state lies 3.1 meV per magnetic atom higher. One rougher run, whose opposed spins are slight within the atomic spheres, ended 1.6 meV per magnetic atom above parallel spins, and isn't counted among the other states. The atoms that count as magnetic here are 3/4 of the Y and all of the Au."]}}